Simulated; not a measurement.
{"material": "amorphous Y₆₅Sr₃₀Al₅ oxide", "family": "amorphous high-κ oxides", "design": {"base": "Y", "second": "Al", "second_percent": 5, "third": "Sr", "third_percent": 30, "fourth": null, "fourth_percent": 0, "nitrogen": 0}, "nominal_atomic_percent": {"Al": 2.13, "O": 57.45, "Sr": 12.77, "Y": 27.66}, "method": "One cell of this glass, which learned potentials quenched from the melt and DFT then relaxed. One cell's values scatter about the glass's. Springs kept the hot anions from pairing. So fast a quench leaves more disorder than a real glass has, and the composition may really crystallise or unmix. VASP then calculated the cells in r²SCAN+rVV10 at one k-point, without spin. A cell counts as relaxed if no force is over 0.15 eV/Å. A learned potential proposes how the ions follow a strain or a field, and directions in which it slides are pinned. That can leave one cell's modulus a fifth too high. The moduli are Voigt's averages, an upper bound. Neighbours are counted within 1.32 times the cation's usual distance to its three nearest anions, and their means are over the cations. The mean bond length averages each kind of bond's median. The formation energy is from the elements' crystals and molecules, whose runs had their own cutoff and k-meshes, with no correction. The electrons' responses are plain r²SCAN's. The spectrum is of independent electrons on a finer mesh, with the empty bands raised by HSE06's shift. Tauc's line is fitted where α is 30,000 to 200,000 per cm, and no gap is given where it ends well below the cells' lowest transitions. The index is at 633 nm, from ε∞ in a finite field, with that spectrum's dispersion.", "check_against_measurements": {"summary": "Against measurements on dense films and bulk glasses of oxides and oxynitrides, this method's mean error, and its root-mean-square error in a change, were: density 1% low and 5% (45 cases); Young's modulus 18% low and 21% (29 cases); index 1% high and 3% (34 cases); dielectric constant κ 3% low and 37% (76 cases); Tauc gap 13% low and 23% (31 cases, and 1 with no value). Over amorphous materials of all sorts, they were 1% high and 2% for 50 bond lengths, and 1% high and 13% for 53 coordination numbers. No formation energy or thermal conductivity was compared.", "properties": {"density": {"bar": "met", "least_change_taken_as_resolved": "12%"}, "Young's modulus": {"bar": "missed, with an error in a change of 21% (23% among films), against a bar of 11% and 64% for predicting no change", "least_change_taken_as_resolved": "26%"}, "refractive index": {"bar": "missed, with an error in a change of 4.1% among films, against a bar of 3.5% and 19% for predicting no change", "least_change_taken_as_resolved": "7%"}, "dielectric constant κ": {"bar": "missed, with an error in a change of 37% (45% among films), against a bar of 15% and 90% for predicting no change", "least_change_taken_as_resolved": "57%"}, "Tauc gap": {"bar": "missed, with an error in a change of 23%, against a bar of 9% and 39% for predicting no change", "least_change_taken_as_resolved": "26%"}, "mean bond length": {"bar": "missed, with an error in a change of 2.7% among films, against a bar of 2% and 22% for predicting no change", "least_change_taken_as_resolved": "4%"}, "mean coordination number": {"bar": "missed, with an error in a change of 13% (15% among films), against a bar of 10% and 69% for predicting no change", "least_change_taken_as_resolved": "17%"}}}, "atoms_in_the_cell": {"Al": 2, "O": 58, "Sr": 13, "Y": 28}, "density_g_per_cm3": 4.826, "youngs_modulus_gpa": 93.467, "mean_coordination": 5.837, "mean_bond_length_angstrom": 2.327, "formation_energy_ev_per_atom": -3.569, "bulk_modulus_gpa": 78.679, "shear_modulus_gpa": 35.894, "failures": [], "structure_from_the_learned_potential": {"cubic_cell_side_angstrom": 11.686, "positions_angstrom": {"Al": [[7.164, 2.513, 10.769], [2.392, 2.456, 0.212]], "O": [[8.957, 2.007, 6.611], [1.087, 0.383, 3.969], [6.446, 3.769, 9.68], [3.913, 6.233, 3.956], [4.244, 7.193, 1.065], [11.625, 7.417, 6.748], [6.07, 9.767, 5.733], [6.589, 8.406, 10.716], [10.279, 0.666, 3.525], [3.011, 6.665, 6.697], [3.914, 3.377, 0.043], [4.956, 11.428, 1.474], [9.39, 7.475, 8.761], [8.509, 1.784, 9.871], [1.531, 9.609, 2.573], [5.242, 2.646, 3.51], [9.187, 10.86, 6.506], [3.323, 3.787, 5.829], [0.823, 6.68, 9.398], [2.606, 1.187, 10.685], [6.555, 4.113, 6.275], [3.116, 9.57, 6.839], [8.605, 11.392, 0.827], [3.966, 11.622, 4.863], [0.588, 1.082, 7.169], [10.144, 3.029, 1.923], [10.747, 9.382, 0.405], [6.069, 6.938, 6.718], [9.752, 5.617, 0.653], [9.246, 4.988, 6.732], [2.561, 9.397, 10.718], [0.959, 6.824, 3.83], [6.185, 10.742, 8.689], [6.315, 1.304, 7.164], [7.314, 3.069, 0.779], [9.528, 4.54, 9.39], [2.714, 1.718, 1.784], [3.011, 3.725, 8.946], [6.891, 9.027, 2.984], [0.524, 4.442, 6.785], [9.693, 5.897, 3.878], [9.804, 9.189, 3.348], [1.35, 6.879, 0.736], [3.454, 1.083, 7.876], [0.972, 3.444, 0.351], [8.89, 8.123, 5.906], [0.318, 9.488, 8.941], [7.116, 6.344, 1.195], [3.955, 8.946, 3.731], [0.92, 3.645, 3.817], [7.273, 0.234, 3.893], [0.02, 0.37, 0.812], [5.845, 1.382, 10.988], [4.246, 6.406, 9.866], [9.1, 10.451, 9.317], [0.084, 9.887, 5.504], [8.227, 3.101, 3.792], [6.75, 5.705, 3.788]], "Sr": [[2.216, 5.258, 10.69], [10.338, 3.653, 5.076], [1.801, 11.353, 8.844], [2.556, 11.111, 0.827], [8.373, 6.319, 10.573], [2.937, 1.97, 4.213], [11.668, 5.329, 2.062], [7.115, 8.586, 8.25], [5.477, 5.156, 11.592], [6.635, 10.825, 11.148], [8.66, 8.425, 1.386], [10.333, 3.38, 11.246], [4.703, 5.192, 7.853]], "Y": [[8.073, 0.303, 8.089], [4.431, 8.197, 10.866], [5.405, 10.668, 3.482], [10.807, 5.784, 8.08], [4.876, 11.316, 6.967], [2.501, 7.608, 2.477], [7.068, 2.017, 5.24], [7.874, 6.152, 5.611], [4.333, 2.123, 9.548], [5.734, 7.244, 2.65], [2.16, 10.299, 4.695], [8.609, 1.412, 2.382], [11.252, 10.535, 2.469], [1.921, 2.817, 7.345], [1.848, 5.384, 5.25], [8.142, 3.566, 7.971], [5.123, 4.495, 4.615], [10.132, 11.193, 11.087], [1.708, 7.997, 7.801], [4.477, 8.037, 5.728], [0.599, 8.288, 10.936], [0.317, 1.993, 2.41], [5.063, 1.924, 1.414], [10.991, 0.259, 5.656], [10.814, 7.742, 4.696], [8.385, 4.82, 2.303], [8.138, 9.875, 4.768], [10.233, 9.172, 7.704]]}}, "structure_relaxed_by_dft": {"cubic_cell_side_angstrom": 11.663, "positions_angstrom": {"Al": [[7.157, 2.511, 10.738], [2.393, 2.427, 0.204]], "O": [[8.95, 1.984, 6.572], [1.08, 0.417, 4.021], [6.434, 3.773, 9.653], [3.89, 6.206, 3.914], [4.229, 7.24, 1.032], [11.617, 7.406, 6.747], [6.056, 9.754, 5.713], [6.59, 8.341, 10.644], [10.265, 0.684, 3.513], [3.003, 6.667, 6.679], [3.91, 3.355, 0.038], [4.96, 11.377, 1.458], [9.381, 7.462, 8.733], [8.493, 1.812, 9.806], [1.509, 9.601, 2.593], [5.24, 2.652, 3.477], [9.141, 10.838, 6.506], [3.336, 3.786, 5.834], [0.819, 6.66, 9.385], [2.645, 1.151, 10.671], [6.566, 4.108, 6.257], [3.117, 9.559, 6.838], [8.646, 11.469, 0.794], [3.96, 11.599, 4.842], [0.514, 1.094, 7.245], [10.139, 3.072, 1.946], [10.708, 9.342, 0.427], [6.053, 6.918, 6.7], [9.719, 5.695, 0.686], [9.24, 4.973, 6.717], [2.537, 9.355, 10.678], [0.951, 6.809, 3.826], [6.119, 10.721, 8.691], [6.283, 1.326, 7.17], [7.332, 3.063, 0.768], [9.51, 4.541, 9.385], [2.702, 1.694, 1.783], [2.996, 3.697, 8.933], [6.896, 8.997, 2.968], [0.522, 4.43, 6.767], [9.668, 5.909, 3.86], [9.801, 9.175, 3.361], [1.344, 6.843, 0.737], [3.417, 1.076, 7.833], [0.963, 3.411, 0.338], [8.873, 8.114, 5.898], [0.286, 9.477, 8.972], [7.056, 6.295, 1.188], [3.95, 8.921, 3.722], [0.944, 3.642, 3.818], [7.264, 0.238, 3.868], [0.049, 0.357, 0.794], [5.862, 1.359, 10.96], [4.195, 6.407, 9.82], [9.032, 10.424, 9.311], [0.066, 9.888, 5.555], [8.194, 3.12, 3.793], [6.734, 5.722, 3.787]], "Sr": [[2.2, 5.233, 10.671], [10.316, 3.657, 5.047], [1.797, 11.321, 8.849], [2.568, 11.06, 0.825], [8.345, 6.32, 10.533], [2.957, 1.98, 4.206], [11.641, 5.309, 2.063], [7.121, 8.593, 8.208], [5.438, 5.161, 11.531], [6.684, 10.772, 11.143], [8.734, 8.235, 1.453], [10.296, 3.354, 11.227], [4.676, 5.17, 7.824]], "Y": [[8.034, 0.308, 8.082], [4.429, 8.207, 10.798], [5.401, 10.639, 3.474], [10.793, 5.772, 8.071], [4.849, 11.292, 6.949], [2.482, 7.596, 2.471], [7.057, 2.009, 5.23], [7.867, 6.138, 5.602], [4.346, 2.093, 9.508], [5.701, 7.239, 2.63], [2.135, 10.294, 4.7], [8.593, 1.43, 2.37], [11.212, 10.536, 2.453], [1.908, 2.8, 7.334], [1.849, 5.367, 5.24], [8.136, 3.548, 7.956], [5.129, 4.496, 4.599], [10.155, 11.135, 11.034], [1.717, 7.983, 7.819], [4.469, 8.03, 5.724], [0.581, 8.248, 10.924], [0.333, 1.992, 2.409], [5.06, 1.901, 1.389], [10.937, 0.289, 5.678], [10.805, 7.732, 4.703], [8.344, 4.805, 2.298], [8.125, 9.858, 4.747], [10.223, 9.161, 7.676]]}}, "run_times": ["melt and quench on the learned potential PET-MAD-S 1.6 (with VASP's single points, to correct its pressure), 6 runs (99 to 101 atoms): 7,538 to 12,493 s each on 4 vCPUs (AMD EPYC).", "r²SCAN+rVV10 relaxation in VASP, 6 runs (99 to 101 atoms): 244 to 1,392 s each on 16 vCPUs (AMD EPYC, Intel Xeon).", "r²SCAN response to a field in VASP, 4 runs (101 atoms): 1,128 to 3,658 s each on 16 vCPUs (AMD EPYC, Intel Xeon).", "r²SCAN+rVV10 force constants in VASP, 4 runs (101 atoms): 710 to 1,153 s each on 16 vCPUs (AMD EPYC, Intel Xeon).", "r²SCAN+rVV10 elastic constants in VASP, 6 runs (99 to 101 atoms): 841 to 1,656 s each on 16 vCPUs (AMD EPYC, Intel Xeon).", "HSE06 levels in VASP, 4 runs (101 atoms): 158 to 619 s each on 16 vCPUs (AMD EPYC, Intel Xeon).", "r²SCAN optical spectrum in VASP, 4 runs (101 atoms): 887 to 1,346 s each on 16 vCPUs (AMD EPYC, Intel Xeon)."]}